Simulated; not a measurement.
{"formula": "Ba2InTiS5", "space_group": "Cmc2_1", "property": "band gap and magnetic moments under pressure", "method": {"name": "r²SCAN+rVV10, from cells of slightly less and more volume with the shape and atoms relaxed, at 0 K", "program": "dft", "known_error": "In our tests of r²SCAN on nine mostly stiff crystals without moments, the gap's dE/d ln V was on average 1.0 eV from the measured one and its dE/dP 7 meV per GPa, though a soft crystal's error per GPa can be many times that, and those tests say nothing of a magnet's slopes."}, "notes": ["The remaining notes are on the crystal's structure and ground state.", "Without a U, the gap in r²SCAN+rVV10 of a compound with moments on an open d shell can be several times too narrow.", "r²SCAN+rVV10 can choose the wrong magnetic order, or give one to a crystal that really has none."], "caution": "Some of these results are doubtful; see the notes after them.", "structure": {"cell": {"a": 4.032, "b": 17.67, "c": 12.64}, "sites": [["Ba", "4a", 0, 0.1189, 0], ["Ba", "4a", 0, 0.1391, 0.3855], ["In", "4a", 0, 0.4459, 0.2423], ["Ti", "4a", 0, 0.2164, 0.6698], ["S", "4a", 0, 0.0561, 0.631], ["S", "4a", 0, 0.2901, 0.0493], ["S", "4a", 0, 0.31, 0.3066], ["S", "4a", 0, 0.3477, 0.6873], ["S", "4a", 0, 0.4948, 0.9129]], "relaxed_in": "r²SCAN+rVV10", "starting_structure": "a calculated one from the Alexandria database"}, "values": {"gap_slope_with_pressure_meV_per_GPa": -19.6, "gap_slope_with_log_volume_eV": 0.95, "least_direct_gap_slope_with_log_volume_eV": 0.79, "log_moment_slope_with_log_volume": 0.19, "hydrostatic_bulk_modulus_GPa": 48.4}, "ground_state": {"method": "r²SCAN+rVV10", "program": "dft", "energy_above_hull_meV_per_atom": 50, "band_gap_eV": 0.83, "magnetic_order": "antiferromagnetic"}, "notes_on_the_results": {"notes": ["With 2% less and more volume (steps of 0.02 in ln V), and the shape and atoms relaxed, in the same magnetic order, the pressure changes by +1.01 and −0.93 GPa, which is a bulk modulus of 48.4 GPa. Each 1% of volume changes a by 0.23%, b by 0.45% and c by 0.32%.", "The r²SCAN+rVV10 gap changes by −19 meV when squeezed and by +18 meV when stretched, so dE/d ln V is 0.95 eV and dE/dP is −19.6 meV per GPa.", "The least direct gap changes by −16 meV when squeezed and by +15 meV when stretched, so its dE/d ln V is 0.79 eV and its dE/dP is −16.3 meV per GPa.", "The integral of the spin density's size, which is 0.14 μB per atom, changes by −0.39% when squeezed and by +0.37% when stretched, so d ln m/d ln V is 0.19.", "A slope of under 1 eV in the volume is within the method's error, so even its sign is unsure."]}, "run_times": {"this_property": ["r²SCAN+rVV10 relaxation in a fixed cell, 6 runs (18 atoms, 120 k-points, spin-polarised): from 83 s (5 steps) to 2.3 min (6 steps) on 16 vCPUs (AMD EPYC), summing to 10 min.", "r²SCAN+rVV10 single point with band energies, 3 runs (18 atoms, 120 k-points, bands at 77 k-points, spin-polarised): 49 to 72 s each on 16 vCPUs, summing to 2.9 min.", "Together these used 3.5 vCPU-hours."]}}